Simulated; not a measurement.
{"formula": "PbSe", "space_group": "Fm-3m", "property": "relaxed structure and ground state", "method": {"name": "PBE", "program": "dft", "in_general": "The crystal is relaxed with density functional theory in a plane-wave PAW code, using PBE, a GGA functional, with spin. DFT starts from a learned potential's guess (PET-MAD or PET-OMat) where that lies near the starting structure, and from the starting structure too where the guess goes far. A few collinear magnetic orders are tried wherever a moment survives, and the relaxation keeps the starting symmetry unless such an order lowers it. All this is at 0 K, for perfectly ordered crystals, without zero-point energy, spin–orbit coupling, a Hubbard U or long-range dispersion forces.", "caveats": ["Spin–orbit coupling, which is left out, may narrow or close this gap. In our tests on 186 insulators with lead, pooled over methods from PBE and r²SCAN to hybrids and G₀W₀, it took 0.3 eV off the gap in the median, and up to 1.4."]}, "structure": {"cell": {"a": 6.217}, "sites": [["Pb", "4a", 0, 0, 0], ["Se", "4b", 0.5, 0.5, 0.5]], "relaxed_in": "PBE", "starting_structure": "a measured one from the Crystallography Open Database", "before_relaxation": {"space_group": "Fm-3m", "cell": {"a": 6.121}, "sites": [["Pb", "4a", 0, 0, 0], ["Se", "4b", 0.5, 0.5, 0.5]]}}, "values": {"volume_Å3_per_atom": 30.03, "density_g_per_cm3": 7.91, "formation_energy_eV_per_atom": -0.564, "band_gap_eV": 0.43, "least_direct_gap_eV": 0.43, "magnetic_order": "none"}, "measured": ["Measured at 298 K: a = 6.121 Å (Noda et al., Acta Crystallographica C, 1987; COD 9011360). The relaxed volume is 4.8% larger."], "notes_on_the_results": {"notes": ["Relaxed PbSe: space group Fm-3m, 2 atoms in the primitive cell, 30.03 Å³ per atom, 7.91 g/cm³", "Neighbours: Pb has 6 Se at 3.11 Å [PbSe₆ octahedron]. Se has 6 Pb at 3.11 Å.", "Formation energy: −0.564 eV per atom, from fcc Pb (space group Fm-3m) and trigonal Se (space group P3_121).", "Magnetism: no moments survive from a start with parallel spins.", "Band gap (PBE): 0.43 eV, direct, at L. Spin–orbit coupling, which is left out, may narrow or close this gap. In our tests on 186 insulators with lead, pooled over methods from PBE and r²SCAN to hybrids and G₀W₀, it took 0.3 eV off the gap in the median, and up to 1.4."]}, "run_times": {"this_calculation": ["PBE single point, 2 runs (2 atoms): 1 s (6×6×6 k-mesh, spin-polarised) and 1 s (9×9×9 k-mesh) on 4 vCPUs (Intel Xeon).", "PBE relaxation (2 atoms, 7×7×7 k-mesh, 4 steps): 2 s on 4 vCPUs (Intel Xeon).", "PBE single point with band energies, 2 runs (2 atoms, 7×7×7 k-mesh): 1 s (bands at 73 k-points) and 1 s (bands at 3 k-points) on 4 vCPUs (Intel Xeon).", "Together these used 24 vCPU-seconds."]}}